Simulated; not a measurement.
{"formula": "TiFeSi", "space_group": "P-62m", "property": "orbital make-up of the electronic states", "method": {"name": "r²SCAN, with Löwdin's projections of the states", "program": "our DFT code", "known_error": "In our tests on 61 crystals, our DFT code and VASP agreed within 0.05 eV on a centre and 1 point on a share nine times in ten, but another choice of orbitals often changes a share by 10 to 60% of itself, and typically moves a centre by 0.1 eV, or by 0.3 for an early metal's d and 0.7 for a metal's p."}, "notes": ["Our DFT code projects the states on free atoms' orbitals, made orthogonal by Löwdin's method, and our own script averages over energy, so counts and shares are approximate.", "A shell's centre is the mean energy of the middle 80% of its filled states, over all its element's atoms, and its marks are the means around their 10% and 90% points. Its count includes its share of the bonds, so a formally empty shell has one too.", "Energies are from the Fermi level, and states are counted down to −12 eV, or −17 for Ti 3d and Si 3p. A shell may have gaps between its marks, so its centre is a mean and needn't be a level. Weight in a distant band can pull a mark far out, and the centre too.", "Densities of states are of both spins, and are converged to about 5%, except beside narrow peaks and in dips. Those at the Fermi level are averaged over about 0.1 eV, so beside a steep edge they take in its tail.", "The rest of the states lies in shells that aren't named, such as most elements' outer s, or in no orbital, as between the atoms. Most metals' empty p shells aren't projected on, so their neighbours' counts and shares take in part of that weight.", "The remaining notes are on the crystal's structure and ground state.", "r²SCAN can give a metal moments that are too large, or that the real one lacks, and can choose the wrong order."], "caution": "The crystal's structure or ground state is in some doubt; see the notes after the results.", "structure": {"cell": {"a": 6.411, "c": 3.334}, "sites": [["Ti", "3f", 0.408, 0, 0], ["Fe", "3g", 0.7458, 0, 0.5], ["Si", "1a", 0, 0, 0], ["Si", "2d", "1/3", "2/3", 0.5]], "relaxed_in": "r²SCAN", "starting_structure": "a calculated one from the Alexandria database"}, "values": {"filled_shells": {"Ti 3d": {"electrons_per_atom": 3.0, "centre_eV": -2.1, "lower_mark_eV": -5.4, "upper_mark_eV": -0.5}, "Fe 3d": {"electrons_per_atom": 6.9, "centre_eV": -2.3, "lower_mark_eV": -4.2, "upper_mark_eV": -0.7}, "Si 3p": {"electrons_per_atom": 3.2, "centre_eV": -3.63, "lower_mark_eV": -5.8, "upper_mark_eV": -1.5}}, "states_at_the_fermi_level_per_eV_per_atom": 0.45, "mean_states_per_eV_per_atom_in_ranges_from_the_fermi_level": {"−1.5 to 0 eV": 0.79, "−0.3 to 0 eV": 0.47, "0 to 0.3 eV": 0.47, "0 to 1.5 eV": 0.72}, "shares_at_the_fermi_level_percent": {"Ti 3d": 45, "Fe 3d": 38, "Si 3p": 10, "the rest": 6}, "states_at_the_fermi_level_per_eV_per_atom_of_its_element": {"Ti 3d": 0.61, "Fe 3d": 0.52, "Si 3p": 0.13}}, "ground_state": {"method": "r²SCAN", "program": "our DFT code", "energy_above_hull_meV_per_atom": 0, "magnetic_order": "antiferromagnetic"}, "notes_on_the_results": {"notes": ["Within 1.5 eV of the Fermi level the density of states, per eV and atom and averaged over about 0.1 eV, is highest (1.29) at +1.45 eV. Within 1.5 eV of the Fermi level it is lowest (0.45) at −0.05 eV.", "The remaining notes are on the crystal's structure and ground state.", "A non-collinear magnetic order, of which none was calculated, is likely to be lower.", "In its magnetic order, a distortion strains the crystal by up to 0.6% and shifts atoms by up to 0.02 Å, which is averaged out in the structure that is given."]}, "run_times": {"this_property": ["Our DFT code, r²SCAN single point with density of states (18 atoms, 264 k-points, 1,320-point k-mesh for the density of states, spin-polarised): 4.2 min on 16 vCPUs (AMD EPYC)."]}}